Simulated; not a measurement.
{"formula": "NaMgF3", "space_group": "Pnma", "property": "the volume at which its energy is least, and the bulk modulus", "method": {"name": "AFQMC on the volume, starting from the crystal as relaxed in r²SCAN", "program": "Our DFT code; VASP 6.6.1", "by_quantity": ["bulk modulus: AFQMC, under hydrostatic pressure; in a supercell of 20 atoms, carried to the infinite crystal by the RPA", "volume: AFQMC; in a supercell of 20 atoms, carried to the infinite crystal by the RPA"], "in_general": "Auxiliary-field quantum Monte Carlo (AFQMC), without a constraint, in a supercell of up to 168 electrons, carried to the infinite crystal by Hartree–Fock and the random-phase approximation (RPA). It takes three volumes, without vibrations. For twelve simple crystals its volumes lay 0.9% above the measurements in Goldzak et al. (2022) on average, and r²SCAN's 1.2%. Its bulk moduli missed by 2% (at most 8%), and r²SCAN's by 3%. Our DFT code does the random walk, with harder atomic datasets than a ground state's, at their own cutoff. VASP gives Hartree–Fock and the RPA. Our own scripts choose the supercells, extrapolate in the basis and the k-mesh, and add the parts.", "caveats": ["Our DFT code calculated the energy by auxiliary-field quantum Monte Carlo (AFQMC) at 10.06, 11.12 and 12.29 Å³ per atom, in a supercell of 20 atoms at one k-point, with a basis made from PBEsol's orbitals. VASP carried it to the infinite crystal by the random-phase approximation (RPA) on Hartree–Fock orbitals. The cell's shape changes as it does under a slight pressure in r²SCAN. At each volume, r²SCAN relaxed the atoms.", "The errors are judged from the walk's noise, and from our tests on other crystals against measurements and in larger supercells."]}, "notes": ["Our DFT code calculated the energy by auxiliary-field quantum Monte Carlo (AFQMC) at 10.06, 11.12 and 12.29 Å³ per atom, in a supercell of 20 atoms at one k-point, with a basis made from PBEsol's orbitals. VASP carried it to the infinite crystal by the random-phase approximation (RPA) on Hartree–Fock orbitals. The cell's shape changes as it does under a slight pressure in r²SCAN. At each volume, r²SCAN relaxed the atoms.", "The errors are judged from the walk's noise, and from our tests on other crystals against measurements and in larger supercells. The curve's shape is r²SCAN's: the volume takes only its slope from AFQMC, and the bulk modulus its curvature too."], "values": {"volume_by_AFQMC_in_Å³_per_atom": 11.2, "correction_by_AFQMC_to_the_volume_in_%": 0.7, "bulk_modulus_by_AFQMC_in_GPa": 70}, "structure": {"cell": {"a": 5.483, "b": 7.623, "c": 5.319}, "sites": [["Na", "4c", 0.0524, 0.25, 0.486], ["Mg", "4a", 0, 0, 0], ["F", "4c", 0.469, 0.25, 0.5951], ["F", "8d", 0.204, 0.5498, 0.7011]], "relaxed_in": "r²SCAN", "starting_structure": "a measured one from the Crystallography Open Database"}, "notes_on_the_results": {"notes": ["Volume by AFQMC: 11.20 ± 0.14 Å³ per atom, with the atoms at rest, which is 0.7% larger than r²SCAN's 11.12. The difference is no more than the error, so it doesn't settle which volume is the larger.", "Bulk modulus by AFQMC: 70 ± 7 GPa, at that volume. On the same path r²SCAN gives 77 GPa, at its own volume.", "From the smallest volume to the largest, AFQMC's energy changes by −13 meV per atom, and r²SCAN's by −4. Of AFQMC's, Hartree–Fock gives −13, the RPA's correlation 13 and the walk −13.", "Found in the same way, and set against r²SCAN's, the volume with Hartree–Fock alone is about 1% larger, and with the RPA on Hartree–Fock orbitals it is about the same."], "on_the_method": {"uncertainty_of_the_calculation": {"bulk modulus": "7.0 GPa", "volume": "0.14 Å³ per atom"}}}, "run_times": {"this_calculation": ["Our DFT code, PBEsol ground state (20 atoms, 18 k-points): 5 s on 4 vCPUs (AMD EPYC).", "Our DFT code, r²SCAN relaxation in a fixed cell, 3 runs (20 atoms, 200 k-points): from 19 s (4 steps) to 36 s (3 steps) on 16 vCPUs, summing to 78 s.", "Our DFT code, r²SCAN relaxation in a fixed cell, 2 runs (20 atoms, 200 k-points): 7 s (4 steps) and 8 s (5 steps) on one H100 GPU.", "Our DFT code, r²SCAN relaxation in a fixed cell (20 atoms, 200 k-points, 4 steps): 2.2 min on 4 vCPUs (Intel Xeon Platinum 8375C).", "Our DFT code, free-projection AFQMC energy with its PBEsol orbitals, 3 runs (20 atoms, 1 k-point, 120 correlated electrons, 390 orbitals, statistical error of 0.6 meV per atom): 34 to 35 min each on 32 vCPUs (AMD EPYC), summing to 1.7 h."]}}